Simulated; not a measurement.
{"formula": "Ba6Sr2Ca3", "space_group": "C2/m", "property": "electric field gradients and quadrupole couplings", "method": {"name": "r²SCAN", "program": "dft", "known_error": "In our tests on 74 crystals, none a known magnet or with a U, 83 quadrupole couplings lay typically 10% from the measured ones, but small ones can be far off, and in four salts with nearly degenerate d orbitals Fe's Mössbauer splittings were mostly 1.6 to 3 times too large."}, "notes": ["The gradients are those of the magnetic state, whose order, uneven filling of the orbitals or slight distortion can give a site a gradient or an asymmetry that the structure's symmetry forbids. An NQR line leaves out the hyperfine field of that order, which would split it."], "caution": "Some of these results are doubtful; see the notes after them.", "structure": {"cell": {"a": 12.866, "b": 17.598, "c": 6.709, "beta": 121.08}, "sites": [["Ba", "4i", 0.3177, 0, 0.336], ["Ba", "8j", 0.2027, 0.3515, 0.1947], ["Sr", "4g", 0, 0.1393, 0], ["Ca", "2c", 0, 0, 0.5], ["Ca", "4h", 0, 0.2859, 0.5]], "relaxed_in": "r²SCAN", "starting_structure": "a calculated one from the Alexandria database"}, "values": {"sites": null}, "ground_state": {"method": "r²SCAN", "program": "dft", "energy_above_hull_meV_per_atom": 65, "magnetic_order": "antiferromagnetic", "kind_of_order_is_decided_in_this_method": false}, "notes_on_the_results": {"notes": ["The gradients are for atoms at rest. Vzz is the tensor's principal value of largest size, in 10²¹ V/m², and η its asymmetry. C_Q is the size of eQVzz/h, for ¹³⁷Ba, which has spin 3/2 and Q = +236 mb (Stone, IAEA, INDC(NDS)-0833, 2021). A site's number counts its element's sites in the structure's order. None is given as a value, since a gradient at Ba didn't settle.", "At Ba1, Vzz = +2.92 and η = 0.51, so ¹³⁷Ba has C_Q = 16.7 MHz and its NQR line at 8.70 MHz. A coarser mesh of k-points changes it by 20%.", "The gradient at Ba2 didn't settle, since its Vzz of about +1.80 changes by 1.67 on a coarser mesh of k-points.", "Vzz at other sites: Sr −1.94 (with η = 0.83, so of unsure sign), Ca1 +0.89, Ca2 −1.13. Vzz at Sr and Ca is unsure, since it changes much with the k-points.", "At another element's site that isn't called unsure, a coarser mesh of k-points may change the gradient by up to a quarter, or by 0.04 × 10²¹ V/m² where it is small.", "The remaining notes are on the crystal's structure and ground state.", "The crystal's relaxation began in space group Immm with 11 atoms in the primitive cell, and didn't keep that symmetry.", "The magnetic order is undecided, since the runs disagree on how the lowest states rank. DFT often gives a metal weak moments that the real one lacks, so this one's may not be real."]}, "run_times": {"this_property": ["r²SCAN single point with electric field gradients (22 atoms, 160 k-points, spin-polarised): 22 min on 32 vCPUs (Intel Xeon).", "r²SCAN single point with electric field gradients (22 atoms, 84 k-points, spin-polarised): 26 min on 16 vCPUs (AMD EPYC).", "Together these used 19 vCPU-hours."]}}